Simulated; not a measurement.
{"formula": "CsNaMnBr4", "space_group": "P2_1/m", "property": "orbital make-up of the electronic states", "method": {"name": "r²SCAN+U+rVV10 (U = 1.7 eV on Mn), with Löwdin's projections of the states", "program": "our DFT code", "known_error": "In our tests on eleven compounds of Cr to Ni, VASP's U, which acts on other orbitals than our DFT code's, gave the d states 1 to 9 points more of the valence edge, in one made the lowest empty state another band's, and moved the d states' centre up by up to 0.4 eV and the anion's p down by up to 0.6 in the five where those were compared, while another choice of orbitals often changes a share by 10 to 60% of itself."}, "notes": ["Our DFT code projects the states on free atoms' orbitals, made orthogonal by Löwdin's method, and our own script averages over energy, so counts and shares are approximate.", "A shell's centre is the mean energy of the middle 80% of its filled states, over all its element's atoms, and its marks are the means around their 10% and 90% points. Its count includes its share of the bonds, so a formally empty shell has one too.", "Energies are from the valence-band top, and states are counted down to −12 eV, or −17 for Cs 5p and Br 4p. A shell may have gaps between its marks, so its centre is a mean and needn't be a level. Weight in a distant band can pull a mark far out, and the centre too.", "The U lowers the filled states of the shell that it acts on and raises the empty ones, so these figures depend on its size.", "The shares of the highest filled and the lowest empty state are means over any states that are degenerate with them. Those within 0.3 eV can differ, since a flatter band nearby can outweigh that state.", "The empty d shell of Cs isn't projected on, so the other atoms' shares take in part of that weight.", "These states are calculated without spin–orbit coupling, which would split Br 4p and Cs 5p.", "The remaining notes are on the crystal's structure and ground state.", "In our tests on five chlorides and bromides, the gap in r²SCAN with a U was up to 1.5 eV too narrow.", "r²SCAN+U+rVV10 can choose the wrong magnetic order, or give one to a crystal that really has none."], "caution": "Some of these results are doubtful; see the notes after them.", "structure": {"cell": {"a": 6.883, "b": 7.466, "c": 9.676, "beta": 108.58}, "sites": [["Cs", "2e", 0.2391, 0.25, 0.0589], ["Na", "2e", 0.1961, 0.25, 0.5373], ["Mn", "2e", 0.7812, 0.25, 0.6748], ["Br", "2e", 0.5334, 0.25, 0.4254], ["Br", "2e", 0.6271, 0.25, 0.8757], ["Br", "4f", 0.0335, -0.0047, 0.7127]], "relaxed_in": "r²SCAN+U+rVV10 (U = 1.7 eV on Mn)", "starting_structure": "a calculated one from the Alexandria database"}, "values": {"filled_shells": {"Cs 5p": {"electrons_per_atom": 6.0, "centre_eV": -7.06, "lower_mark_eV": -7.1, "upper_mark_eV": -7.0}, "Mn 3d": {"electrons_per_atom": 5.2, "centre_eV": -2.92, "lower_mark_eV": -3.6, "upper_mark_eV": -0.6}, "Br 4p": {"electrons_per_atom": 5.7, "centre_eV": -1.58, "lower_mark_eV": -3.0, "upper_mark_eV": -0.6}}, "shares_within_0.3_eV_of_the_valence_band_top_percent": {"Br 4p": 80, "Mn 3d": 18, "the rest": 2}, "shares_within_0.3_eV_of_the_conduction_band_bottom_percent": {"Mn 3d": 51, "Br 4p": 5, "the rest": 43}, "shares_of_the_highest_filled_state_percent": {"Br 4p": 82, "Mn 3d": 17, "the rest": 1}, "shares_of_the_lowest_empty_state_percent": {"Mn 3d": 6, "Br 4p": 4, "the rest": 90}}, "ground_state": {"method": "r²SCAN+U+rVV10", "program": "our DFT code", "energy_above_hull_meV_per_atom": 74, "magnetic_order": "antiferromagnetic"}, "notes_on_the_results": {"notes": ["The highest energy at which Cs 5p holds most of the states is −6.96 eV, and the next band begins 3.25 eV above that.", "The rest of the states lies in shells that aren't named, such as most elements' outer s, or in no orbital, as between the atoms. At the conduction-band bottom it is so large that the named shells are a poor description. Most metals' empty p shells aren't projected on, so their neighbours' counts and shares take in part of that weight."]}, "run_times": {"this_property": ["Our DFT code, r²SCAN+U+rVV10 single point with density of states (14 atoms, 48 k-points, 432-point k-mesh for the density of states, spin-polarised): 5.3 min on 16 vCPUs (Intel Xeon)."]}}